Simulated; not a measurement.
{"formula": "Ti4InC2Se", "space_group": "P-6m2", "property": "orbital make-up of the electronic states", "method": {"name": "r²SCAN, with Löwdin's projections of the states", "program": "our DFT code", "known_error": "In our tests on 61 crystals, our DFT code and VASP agreed within 0.05 eV on a centre and 1 point on a share nine times in ten, but another choice of orbitals often changes a share by 10 to 60% of itself, and typically moves a centre by 0.1 eV, or by 0.3 for an early metal's d and 0.7 for a metal's p."}, "notes": ["Our DFT code projects the states on free atoms' orbitals, made orthogonal by Löwdin's method, and our own script averages over energy, so counts and shares are approximate.", "A shell's centre is the mean energy of the middle 80% of its filled states, over all its element's atoms, and its marks are the means around their 10% and 90% points. Its count includes its share of the bonds, so a formally empty shell has one too.", "Energies are from the Fermi level, and states are counted down to −17 eV. A shell may have gaps between its marks, so its centre is a mean and needn't be a level. Weight in a distant band can pull a mark far out, and the centre too.", "Densities of states are of both spins, and are converged to about 5%, except beside narrow peaks and in dips. Those at the Fermi level are averaged over about 0.1 eV, so beside a steep edge they take in its tail.", "The rest of the states lies in shells that aren't named, such as most elements' outer s, or in no orbital, as between the atoms. Most metals' empty p shells aren't projected on, so their neighbours' counts and shares take in part of that weight.", "These states are calculated without spin–orbit coupling, which would split In 5p and Se 4p."], "structure": {"cell": {"a": 3.197, "c": 12.878}, "sites": [["Ti", "2g", 0, 0, 0.3576], ["Ti", "2h", "1/3", "2/3", 0.1867], ["In", "1a", 0, 0, 0], ["C", "2i", "2/3", "1/3", 0.2701], ["Se", "1d", "1/3", "2/3", 0.5]], "relaxed_in": "r²SCAN", "starting_structure": "a calculated one from the Open Quantum Materials Database"}, "values": {"filled_shells": {"Ti 3d": {"electrons_per_atom": 2.8, "centre_eV": -2.57, "lower_mark_eV": -7.0, "upper_mark_eV": -0.5}, "In 5s": {"electrons_per_atom": 1.2, "centre_eV": -5.38, "lower_mark_eV": -8.3, "upper_mark_eV": -2.1}, "In 5p": {"electrons_per_atom": 2.3, "centre_eV": -2.68, "lower_mark_eV": -6.9, "upper_mark_eV": -0.8}, "C 2p": {"electrons_per_atom": 3.4, "centre_eV": -3.53, "lower_mark_eV": -4.9, "upper_mark_eV": -2.6}, "Se 4p": {"electrons_per_atom": 4.6, "centre_eV": -4.74, "lower_mark_eV": -6.9, "upper_mark_eV": -2.0}}, "states_at_the_fermi_level_per_eV_per_atom": 0.26, "mean_states_per_eV_per_atom_in_ranges_from_the_fermi_level": {"−1.5 to 0 eV": 0.51, "−0.3 to 0 eV": 0.29, "0 to 0.3 eV": 0.23, "0 to 1.5 eV": 0.54}, "shares_at_the_fermi_level_percent": {"Ti 3d": 86, "In 5p": 6, "C 2p": 2, "Se 4p": 1, "In 5s": 1, "the rest": 3}, "states_at_the_fermi_level_per_eV_per_atom_of_its_element": {"Ti 3d": 0.45, "In 5s": 0.027, "In 5p": 0.12, "C 2p": 0.02, "Se 4p": 0.028}}, "ground_state": {"method": "r²SCAN", "program": "our DFT code", "energy_above_hull_meV_per_atom": 9, "magnetic_order": "none"}, "notes_on_the_results": {"notes": ["Within 1.5 eV of the Fermi level the density of states, per eV and atom and averaged over about 0.1 eV, is highest (0.82) at the upper end of that range. Within 1.5 eV of the Fermi level it is lowest (0.22) at +0.15 eV."]}, "run_times": {"this_property": ["Our DFT code, r²SCAN single point with density of states (8 atoms, 507 k-points, 2,880-point k-mesh for the density of states): 56 s on 4 vCPUs (AMD EPYC)."]}}